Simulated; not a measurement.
{"formula": "CeAuSn", "space_group": "P6_3/mmc", "property": "Bader charges", "method": {"name": "r²SCAN, with Bader's analysis of the density", "program": "our DFT code", "known_error": "In our tests on over 100 crystals, our DFT code's and VASP's mean charges of an element differed by 0.01 e in the median, and by about 0.3 e at most, in perchlorates, where our DFT code's match a calculation with all the electrons."}, "notes": ["A Bader charge is not an oxidation state: in a salt it's usually smaller, and in an alloy it also counts how the atoms share the space.", "Our own script averages the atoms' charges, and gives any maximum of the density on a bond between two like atoms of a non-metal or metalloid to those atoms.", "Electrons between the atoms, as in an electride, count as an atom's unless the density has a maximum there.", "The values leave out spin–orbit coupling.", "The remaining notes are on the crystal's structure and ground state.", "A real form can lie above another if it is made at high pressure or temperature. DFT can also misrank two forms, as r²SCAN puts rutile above anatase, and hcp Co above bcc.", "r²SCAN leaves the 4f electron of trivalent Ce at the Fermi level, which can make an insulator a metal. A partly filled 4f shell has several states in r²SCAN, and a calculation can end in one that is up to 0.1 eV per atom above the lowest.", "r²SCAN can give a metal moments that are too large, or that the real one lacks, and can choose the wrong order."], "caution": "The crystal's structure or ground state is in some doubt; see the notes after the results.", "values": {"mean_charges_e": {"Ce": 1.56, "Au": -1.15, "Sn": -0.4}, "mean_basin_volumes_Å3": {"Ce": 22.5, "Au": 27.9, "Sn": 27.6}}, "structure": {"cell": {"a": 4.71, "c": 8.118}, "sites": [["Ce", "2a", 0, 0, 0], ["Au", "2c", "1/3", "2/3", 0.25], ["Sn", "2d", "1/3", "2/3", 0.75]], "relaxed_in": "r²SCAN", "starting_structure": "a calculated one from the Materials Project"}, "ground_state": {"method": "r²SCAN", "program": "our DFT code", "energy_above_hull_meV_per_atom": 35, "magnetic_order": "antiferromagnetic", "kind_of_order_is_decided_in_this_method": false}, "notes_on_the_results": {"notes": ["The remaining notes are on the crystal's structure and ground state.", "The crystal lies 35 meV per atom above another structure of this formula, one built by analogy with a form of SmAuSn, in space group F-43m.", "The magnetic order is undecided, since the lowest states are too close to rank with confidence.", "Spin–orbit coupling takes the ground state's density of states at the Fermi level from 0.24 to 0.30 per eV per atom."]}, "run_times": {"this_property": ["Our DFT code, r²SCAN single point with Bader charges (12 atoms, 324 k-points, spin-polarised): 13 min on 16 vCPUs (AMD EPYC)."]}}